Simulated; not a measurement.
{"material": "Sc₅Sn₃ on AlGaN₂(0001)", "family": "contacts to nitride semiconductors", "design": {"semiconductor": "AlGaN2", "face": "(0001)", "contact": "Sc5Sn3"}, "name": "Sc₅Sn₃ on AlGaN₂(0001)", "semiconductor": "AlGaN2", "semiconductor_face": "(0001)", "contact": "Sc5Sn3", "contact_structure": "relaxed from COD 8104090", "contact_space_group": "P6_3/mcm", "spin": "none, so any magnetic order is left out", "terminating_element": null, "segregated_element": null, "method": "Periodic cells of alternating semiconductor and contact, each with two interfaces and its own orientation of the contact, which takes the strain. The learned potential PET-MAD chose each cell's endings and arrangement. Our DFT code then relaxed all but the semiconductor's middle in r²SCAN (PAW, 480 eV). A barrier joins r²SCAN's Fermi level to the bulk's HSE06 band edges through the electrostatic potential in that middle, with spin–orbit coupling in the valence edge. It is the named face's, and the interface energy is the mean of that face's and the opposite one's. The interface energy is against the bulk semiconductor and the strained contact, whose strain energy is the learned potential's, at the chemical potentials given, which are in the middle of any range that is left free, and against the pure element for any added atoms. That with no reservoir has each cell at the potentials that favour it least, of those that the two crystals allow with the difference between the two mixed elements held as given. A relaxation has settled once its forces are under 0.12 eV/Å and the next step promises under 0.03 eV, or once they are under 0.35 eV/Å and two steps have gained under 0.03 eV.", "check_against_measurements": {"summary": "This method failed its comparison with measurements on such contacts. Against published electron barriers of 13 contacts on GaN and AlN, it was 1.16 eV off (root mean square), though studies of n-type and p-type layers differ by more than that among themselves. Within one study, the difference between two contacts was 1.00 eV off, which is worse than the 0.42 eV of predicting none. AlGaN₂, BN, most compounds and interface energies are unchecked. That comparison came before the search was made to favour stoichiometric faces, and a rerun of most of its cases was still worse than predicting none. The calculated gaps of GaN and AlN are 3.15 and 5.61 eV, against a measured 3.43 (Liu et al., MRS Proceedings) and 6.02 (Physical Review B 82, 075208, 2010). So these values are this method's, and aren't known to be a real contact's.", "properties": {}}, "notes": ["across this face the ordered alloy is a stack of pure planes, and each face is tried with only three of its four endings, so which parent compound's layer the contact meets, and a surplus of up to a plane, needn't be a preference", "on this polar face the barrier is rough, as the potential's slope in the semiconductor's middle is followed in a straight line to the face", "every interface is clean and at 0 K; the search lets the outer 3 to 4 Å of each crystal mix, which for a reactive metal can take up most or all of the contact, as that may be only 11 Å thick", "the search is short and can miss the lowest arrangement, and the barriers have no image lowering or band bending", "the k-mesh is shifted to leave out the zone's centre, so states at a band's very edge aren't sampled; a negative barrier means that the Fermi level lies in the band, and its size is rough", "VASP supplied the band edges' small steps from the k-mesh to the true extrema, and the spin–orbit shift", "the two mixed elements' chemical potentials differ as the energies of formation of AlN and GaN do, or as nearly as the contact allows", "in choosing the cells, any more or less N than a stoichiometric face has was priced at whichever end of the semiconductor's range of chemical potentials favours it least", "AlGaN₂ is an ordered crystal, which stands for the alloy with equal parts", "the search could add or remove outer atoms, so the element that meets the contact needn't be the one that usually ends this face"], "caution": "Some of these results are doubtful; see the notes after them.", "electron_barrier_eV": 1.79, "hole_barrier_eV": 2.39, "hse06_band_gap_eV": 4.18, "interface_energy_J_per_m2": 0.57, "interface_energy_with_no_reservoir_J_per_m2": 0.92, "values_are": "means over the cells", "cells_without_a_result": 0, "barrier_standard_error_eV": 0.27, "barrier_standard_error_is": "from the 0.27 eV by which such a contact's cells usually scatter", "chemical_potentials_against_the_elements_eV": {"Al": -2.6, "Ga": -0.65, "N": -0.65, "Sc": -0.66, "Sn": -1.1}, "cells": [{"contact_face": "(0001)", "contact_strains_percent": [-1.2, -1.2], "area_angstrom2": 60.0, "formula": "Al28Ga33N64Sc29Sn18", "electron_barrier_eV": 1.79, "hole_barrier_eV": 2.39, "interface_energy_J_per_m2": 0.57, "rough_electron_barrier_at_the_opposite_face_eV": 1.18, "k_mesh": [4, 4, 1], "largest_force_eV_per_angstrom": 0.219, "relaxation_settled": false, "thickest_mixed_layer_angstrom": 1.8, "contact_atoms": 47, "contact_atoms_over_3.6_angstrom_from_the_semiconductors": 32, "structure_from_the_learned_potential": {"lattice_angstrom": [[-1.573, 8.172, 0.0], [-6.291, -5.448, 0.0], [0.275, -2.466, 41.749]], "species": ["Sn", "Sn", "Sn", "Sc", "Sc", "Sc", "Sc", "Sc", "Sn", "Sn", "N", "Sn", "Sc", "Sc", "Sc", "N", "N", "N", "N", "N", "N", "N", "Ga", "Ga", "Ga", "Ga", "Ga", "Ga", "Ga", "N", "N", "N", "N", "N", "N", "N", "Al", "Al", "Al", "Al", "Al", "Al", "Al", "N", "N", "N", "N", "N", "N", "N", "Ga", "Ga", "Ga", "Ga", "Ga", "Ga", "Ga", "N", "N", "N", "N", "N", "N", "N", "Al", "Al", "Al", "Al", "Al", "Al", "Al", "N", "N", "N", "N", "N", "N", "N", "Ga", "Ga", "Ga", "Ga", "Ga", "Ga", "Ga", "N", "N", "N", "N", "N", "N", "N", "Al", "Al", "Al", "Al", "Al", "Al", "Al", "N", "N", "N", "N", "N", "N", "N", "Ga", "Ga", "Ga", "Ga", "Ga", "Ga", "Ga", "Al", "Al", "N", "N", "N", "N", "N", "N", "N", "Al", "Al", "Al", "Al", "Al", "N", "N", "N", "Ga", "N", "N", "Sc", "Ga", "Ga", "Ga", "Ga", "Sc", "N", "N", "Sc", "Sc", "Sn", "Sn", "Sn", "Sc", "Sc", "Sc", "Sc", "Sc", "Sn", "Sn", "Sn", "Sc", "Sc", "Sc", "Sn", "Sn", "Sc", "Sn", "Sc", "Sc", "Sc", "Sn", "Sn", "Sn", "Sc", "Sc", "Sc", "Sc", "Sc"], "cartesian_positions_angstrom": [[-4.082, 2.353, -16.681], [-5.513, -1.871, -16.675], [-2.839, 7.189, -16.527], [-1.979, 4.407, -15.849], [-6.752, 3.42, -15.75], [-5.496, 0.461, -14.913], [-2.28, 1.059, -14.422], [-3.313, -1.924, -14.295], [-4.274, 3.35, -13.98], [-6.322, -2.495, -13.958], [-3.899, -0.034, -13.771], [-1.832, 6.913, -13.769], [-2.098, 4.289, -12.161], [-4.66, 0.744, -11.894], [-6.478, 3.699, -11.928], [-4.813, 2.661, -10.689], [-6.242, -0.027, -10.594], [-3.224, 0.045, -10.56], [-3.052, 5.397, -10.58], [-6.258, -5.373, -10.576], [-4.702, -2.845, -10.577], [-1.614, 2.858, -10.546], [-1.576, -0.888, -10.07], [-4.637, 4.523, -9.885], [-3.122, 1.876, -9.852], [-4.707, -1.047, -9.838], [-6.388, -3.569, -9.825], [-6.36, 1.78, -9.792], [-1.492, 4.606, -9.67], [-1.574, -0.907, -8.004], [-4.704, 4.526, -7.934], [-3.15, 1.832, -7.916], [-4.718, -0.938, -7.904], [-6.314, -3.62, -7.892], [-6.294, 1.807, -7.88], [-1.552, 4.558, -7.799], [-3.13, -0.011, -7.361], [-0.03, -0.007, -7.336], [-3.157, 5.482, -7.32], [-4.715, -2.748, -7.313], [-4.717, 2.727, -7.307], [-1.582, 2.722, -7.271], [-6.256, 0.0, -7.258], [-4.717, -2.732, -5.437], [-6.279, 0.002, -5.401], [-3.144, -0.0, -5.465], [-4.72, 2.726, -5.434], [-0.008, -0.001, -5.45], [-1.58, 2.723, -5.41], [-3.153, 5.459, -5.439], [-6.291, -3.636, -4.752], [-1.578, 4.547, -4.751], [-4.705, -0.914, -4.752], [-6.296, 1.825, -4.751], [-1.577, -0.901, -4.756], [-3.153, 1.808, -4.753], [-4.715, 4.541, -4.751], [-6.291, -3.632, -2.798], [-1.573, 4.54, -2.798], [-4.718, -0.908, -2.798], [-6.291, 1.816, -2.798], [-1.573, -0.908, -2.798], [-3.145, 1.816, -2.798], [-4.718, 4.54, -2.798], [-4.718, -2.724, -2.226], [-6.291, 0.0, -2.226], [-3.145, 0.0, -2.226], [-4.718, 2.724, -2.226], [0.0, 0.0, -2.226], [-1.573, 2.724, -2.226], [-3.145, 5.448, -2.226], [-4.718, -2.724, -0.334], [-6.291, 0.0, -0.334], [-3.145, 0.0, -0.334], [-4.718, 2.724, -0.334], [0.0, 0.0, -0.334], [-1.573, 2.724, -0.334], [-3.145, 5.448, -0.334], [-6.291, -3.632, 0.334], [-1.573, 4.54, 0.334], [-4.718, -0.908, 0.334], [-6.291, 1.816, 0.334], [-1.573, -0.908, 0.334], [-3.145, 1.816, 0.334], [-4.718, 4.54, 0.334], [-6.291, -3.632, 2.3], [-1.573, 4.54, 2.3], [-4.718, -0.908, 2.3], [-6.291, 1.816, 2.3], [-1.573, -0.908, 2.3], [-3.145, 1.816, 2.3], [-4.718, 4.54, 2.3], [-4.718, -2.724, 2.872], [-6.291, 0.0, 2.872], [-3.145, 0.0, 2.872], [-4.718, 2.724, 2.872], [0.0, 0.0, 2.872], [-1.573, 2.724, 2.872], [-3.145, 5.448, 2.872], [-4.702, -2.722, 4.77], [-6.283, 0.008, 4.78], [-3.156, -0.009, 4.771], [-4.733, 2.735, 4.767], [0.003, -0.016, 4.774], [-1.573, 2.731, 4.864], [-3.156, 5.452, 4.781], [-6.239, -3.659, 5.376], [-1.573, 4.599, 5.396], [-4.724, -0.919, 5.43], [-6.283, 1.819, 5.439], [-1.581, -0.903, 5.416], [-3.2, 1.796, 5.376], [-4.717, 4.537, 5.446], [-1.57, 2.714, 7.464], [-6.252, 0.023, 7.994], [-4.723, -0.914, 7.397], [-3.165, 1.82, 7.388], [-6.273, -3.645, 7.39], [-6.272, 1.822, 7.414], [-4.731, 4.531, 7.418], [-1.578, -0.909, 7.383], [-1.572, 4.556, 7.48], [-7.864, 2.706, 7.931], [-3.151, 0.002, 7.928], [-3.192, 5.462, 7.986], [-4.719, -2.716, 8.0], [-4.712, 2.735, 8.03], [-7.87, 2.676, 9.813], [-3.148, 0.007, 9.799], [-3.238, 5.485, 9.868], [-1.599, -0.881, 10.444], [-4.772, -2.696, 9.886], [-4.686, 2.718, 9.939], [-1.579, 4.511, 10.544], [-6.305, 1.841, 10.607], [-6.151, -3.781, 10.636], [-3.274, 1.677, 10.731], [-4.685, -0.896, 10.608], [-4.774, 4.549, 10.913], [-6.208, 0.047, 9.901], [-1.544, 2.497, 10.866], [-6.324, 0.208, 13.364], [-1.394, 2.256, 12.973], [-6.832, 3.321, 13.04], [-3.544, -0.023, 13.032], [-2.7, 4.776, 13.26], [-4.386, 2.756, 14.433], [-1.197, -0.828, 14.477], [-5.55, -3.681, 16.108], [-1.524, 4.351, 16.149], [-4.421, -0.441, 16.159], [-2.133, 1.541, 16.055], [-6.558, 1.484, 16.136], [-4.382, 5.339, 16.132], [-1.224, -0.834, 17.652], [-4.354, 2.803, 17.641], [-4.077, -2.385, 19.18], [-2.772, 4.794, 19.221], [-3.452, 0.419, 19.191], [-1.144, 2.428, 19.193], [-6.892, 3.202, 19.201], [-6.324, 0.203, 19.219], [-4.372, 2.796, 20.757], [-1.226, -0.82, 20.759], [-4.406, 5.36, 22.279], [-6.574, 1.516, 22.318], [-2.154, 1.553, 22.32], [-5.585, -3.68, 22.111], [-1.58, 4.381, 22.247], [-4.454, -0.42, 22.104], [-1.197, -0.802, 23.937], [-4.361, 2.77, 23.94]]}, "structure_relaxed_in_r2scan": {"lattice_angstrom": [[-1.573, 8.172, 0.0], [-6.291, -5.448, 0.0], [0.527, -2.848, 41.688]], "species": ["Sn", "Sn", "Sn", "Sc", "Sc", "Sc", "Sc", "Sc", "Sn", "Sn", "N", "Sn", "Sc", "Sc", "Sc", "N", "N", "N", "N", "N", "N", "N", "Ga", "Ga", "Ga", "Ga", "Ga", "Ga", "Ga", "N", "N", "N", "N", "N", "N", "N", "Al", "Al", "Al", "Al", "Al", "Al", "Al", "N", "N", "N", "N", "N", "N", "N", "Ga", "Ga", "Ga", "Ga", "Ga", "Ga", "Ga", "N", "N", "N", "N", "N", "N", "N", "Al", "Al", "Al", "Al", "Al", "Al", "Al", "N", "N", "N", "N", "N", "N", "N", "Ga", "Ga", "Ga", "Ga", "Ga", "Ga", "Ga", "N", "N", "N", "N", "N", "N", "N", "Al", "Al", "Al", "Al", "Al", "Al", "Al", "N", "N", "N", "N", "N", "N", "N", "Ga", "Ga", "Ga", "Ga", "Ga", "Ga", "Ga", "Al", "Al", "N", "N", "N", "N", "N", "N", "N", "Al", "Al", "Al", "Al", "Al", "N", "N", "N", "Ga", "N", "N", "Sc", "Ga", "Ga", "Ga", "Ga", "Sc", "N", "N", "Sc", "Sc", "Sn", "Sn", "Sn", "Sc", "Sc", "Sc", "Sc", "Sc", "Sn", "Sn", "Sn", "Sc", "Sc", "Sc", "Sn", "Sn", "Sc", "Sn", "Sc", "Sc", "Sc", "Sn", "Sn", "Sn", "Sc", "Sc", "Sc", "Sc", "Sc"], "cartesian_positions_angstrom": [[-4.124, 2.263, -16.621], [-5.532, -1.881, -16.639], [-2.938, 7.174, -16.483], [-2.027, 4.361, -15.872], [-6.777, 3.377, -15.781], [-5.546, 0.401, -14.819], [-2.292, 1.036, -14.39], [-3.354, -1.953, -14.275], [-4.26, 3.329, -13.914], [-6.323, -2.532, -13.936], [-3.901, -0.052, -13.726], [-1.847, 6.898, -13.761], [-2.068, 4.305, -12.221], [-4.621, 0.77, -11.912], [-6.504, 3.701, -11.975], [-4.813, 2.661, -10.62], [-6.237, -0.016, -10.564], [-3.217, 0.048, -10.54], [-3.05, 5.393, -10.561], [-6.256, -5.374, -10.546], [-4.706, -2.846, -10.558], [-1.607, 2.858, -10.519], [-1.575, -0.897, -10.092], [-4.642, 4.518, -9.896], [-3.118, 1.883, -9.85], [-4.71, -1.042, -9.852], [-6.384, -3.57, -9.823], [-6.352, 1.782, -9.786], [-1.494, 4.605, -9.684], [-1.574, -0.907, -7.988], [-4.705, 4.527, -7.915], [-3.15, 1.832, -7.894], [-4.719, -0.935, -7.896], [-6.311, -3.622, -7.873], [-6.294, 1.808, -7.854], [-1.553, 4.559, -7.793], [-3.13, -0.011, -7.37], [-0.031, -0.007, -7.339], [-3.156, 5.481, -7.328], [-4.713, -2.745, -7.32], [-4.718, 2.729, -7.309], [-1.581, 2.726, -7.277], [-6.259, -0.001, -7.266], [-4.716, -2.732, -5.427], [-6.278, -0.0, -5.393], [-3.143, -0.001, -5.456], [-4.718, 2.726, -5.421], [-0.007, -0.002, -5.437], [-1.578, 2.723, -5.4], [-3.15, 5.457, -5.43], [-6.29, -3.636, -4.758], [-1.577, 4.547, -4.756], [-4.704, -0.914, -4.757], [-6.295, 1.823, -4.756], [-1.577, -0.902, -4.761], [-3.151, 1.807, -4.758], [-4.714, 4.541, -4.756], [-6.291, -3.632, -2.798], [-1.573, 4.54, -2.798], [-4.718, -0.908, -2.798], [-6.291, 1.816, -2.798], [-1.573, -0.908, -2.798], [-3.145, 1.816, -2.798], [-4.718, 4.54, -2.798], [-4.718, -2.724, -2.226], [-6.291, 0.0, -2.226], [-3.145, 0.0, -2.226], [-4.718, 2.724, -2.226], [0.0, 0.0, -2.226], [-1.573, 2.724, -2.226], [-3.145, 5.448, -2.226], [-4.718, -2.724, -0.334], [-6.291, 0.0, -0.334], [-3.145, 0.0, -0.334], [-4.718, 2.724, -0.334], [0.0, 0.0, -0.334], [-1.573, 2.724, -0.334], [-3.145, 5.448, -0.334], [-6.291, -3.632, 0.334], [-1.573, 4.54, 0.334], [-4.718, -0.908, 0.334], [-6.291, 1.816, 0.334], [-1.573, -0.908, 0.334], [-3.145, 1.816, 0.334], [-4.718, 4.54, 0.334], [-6.291, -3.632, 2.3], [-1.573, 4.54, 2.3], [-4.718, -0.908, 2.3], [-6.291, 1.816, 2.3], [-1.573, -0.908, 2.3], [-3.145, 1.816, 2.3], [-4.718, 4.54, 2.3], [-4.718, -2.724, 2.872], [-6.291, 0.0, 2.872], [-3.145, 0.0, 2.872], [-4.718, 2.724, 2.872], [0.0, 0.0, 2.872], [-1.573, 2.724, 2.872], [-3.145, 5.448, 2.872], [-4.715, -2.727, 4.756], [-6.297, 0.003, 4.769], [-3.147, -0.002, 4.762], [-4.725, 2.729, 4.756], [0.004, -0.002, 4.76], [-1.569, 2.732, 4.765], [-3.143, 5.44, 4.767], [-6.286, -3.632, 5.424], [-1.572, 4.544, 5.456], [-4.727, -0.915, 5.42], [-6.287, 1.819, 5.439], [-1.567, -0.914, 5.418], [-3.152, 1.825, 5.407], [-4.72, 4.54, 5.439], [-1.576, 2.685, 7.947], [-6.265, 0.016, 7.988], [-4.73, -0.919, 7.372], [-3.161, 1.824, 7.35], [-6.285, -3.635, 7.373], [-6.279, 1.824, 7.405], [-4.723, 4.54, 7.396], [-1.564, -0.913, 7.372], [-1.569, 4.544, 7.447], [-7.861, 2.732, 7.957], [-3.153, 0.003, 7.878], [-3.171, 5.453, 7.997], [-4.724, -2.73, 7.994], [-4.706, 2.736, 7.999], [-7.867, 2.731, 9.847], [-3.157, -0.003, 9.731], [-3.211, 5.484, 9.894], [-1.598, -0.859, 10.421], [-4.75, -2.718, 9.876], [-4.687, 2.737, 9.908], [-1.555, 4.46, 10.55], [-6.296, 1.869, 10.57], [-6.294, -3.636, 10.695], [-3.146, 1.744, 10.537], [-4.662, -0.909, 10.542], [-4.774, 4.552, 10.903], [-6.208, 0.059, 9.906], [-1.598, 2.598, 9.795], [-6.081, -0.156, 13.365], [-0.928, 2.03, 13.362], [-6.602, 2.876, 13.116], [-3.238, -0.143, 12.831], [-2.5, 4.382, 13.292], [-4.099, 2.3, 14.455], [-1.009, -1.178, 14.472], [-5.32, -4.055, 16.135], [-1.286, 3.945, 16.167], [-4.233, -0.868, 16.18], [-1.909, 1.131, 16.166], [-6.333, 1.114, 16.107], [-4.141, 4.949, 16.1], [-0.971, -1.262, 17.646], [-4.164, 2.411, 17.642], [-3.831, -2.806, 19.171], [-2.537, 4.372, 19.208], [-3.227, 0.005, 19.172], [-0.925, 2.008, 19.183], [-6.668, 2.79, 19.207], [-6.096, -0.218, 19.214], [-4.14, 2.385, 20.755], [-1.005, -1.24, 20.754], [-4.222, 4.96, 22.315], [-6.344, 1.062, 22.263], [-1.903, 1.16, 22.279], [-5.348, -4.153, 22.091], [-1.433, 3.991, 22.217], [-4.182, -0.795, 22.078], [-0.959, -1.204, 23.877], [-4.144, 2.325, 23.877]]}}], "notes_on_the_results": {"notes": ["the relaxation of cell 1 stopped before it had settled, so those values aren't a fully relaxed interface's", "in its cell the two crystals have mixed, so the interface isn't abrupt: the barrier there is that of the mixed layer found, and not of the contact's own crystal and face, and the interface energy includes the heat of that reaction, as far as this thin cell and short search let it go", "the search could add or remove atoms at the chemical potentials given, as if from a reservoir, and the interface energy includes what that gained; had the two crystals been their only source, with pure elements left over or the alloy's proportions shifted, the same cells would give 0.92 J/m², or less if those elements reacted in turn"]}, "run_times": ["structure search with the learned potential PET-MAD (172 atoms): 489 s on 16 vCPUs (Intel Xeon).", "r²SCAN relaxation in our DFT code (172 atoms): 1,496 s on 16 vCPUs (Intel Xeon).", "r²SCAN single point in our DFT code (172 atoms): 1,917 s on 16 vCPUs (Intel Xeon)."]}